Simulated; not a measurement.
{"formula": "La4CoGe", "space_group": "C2/c", "property": "plasma frequency and Fermi velocity", "method": {"name": "r²SCAN", "program": "The DFT code and BoltzTraP2 26.3.1", "known_error": "In our tests on 28 metals, its plasma frequencies missed the measured ones by 13% in the median and were mostly too high, most of all in the magnets Fe and FeSn, at 1.7 and 2.6 times the measured."}, "notes": ["BoltzTraP2 interpolated the bands from 1274 irreducible k-points. The sums over the Fermi surface are at 300 K, without spin–orbit coupling. The plasma frequency is Drude's, unscreened. All electrons are taken to have one mean free path λ, which isn't calculated. Correlations that make electrons heavier are left out.", "These are the figures of the magnetic order that is given, and can change much with that order.", "The remaining notes are on the crystal's structure and ground state.", "r²SCAN puts the magnetic metals Cr, Fe and Co too low in energy beside many of their compounds, so one that has been made can seem unstable, most of all where that element is among its competing phases.", "r²SCAN can give a metal moments that are too large, or that the real one lacks, and can choose the wrong order."], "structure": {"cell": {"a": 9.047, "b": 14.326, "c": 6.501, "beta": 122.83}, "sites": [["La", "8f", 0.1205, 0.1889, 0.0845], ["La", "8f", 0.2303, 0.4419, 0.3169], ["Co", "4e", 0, 0.0123, 0.25], ["Ge", "4e", 0, 0.6238, 0.25]], "relaxed_in": "r²SCAN", "starting_structure": "a calculated one from the Alexandria database"}, "values": {"plasma_frequency_eV": 2.02, "rms_fermi_velocity_1e5_m_per_s": 2.74, "resistivity_times_mean_free_path_1e-16_ohm_m2": 35.6, "lowest_plasma_frequency_eV": 1.72, "highest_plasma_frequency_eV": 2.22, "resistivity_times_mean_free_path_along_best_axis_1e-16_ohm_m2": 30.1, "resistivity_times_mean_free_path_along_worst_axis_1e-16_ohm_m2": 46.1, "spin_polarisation_of_current_percent": 33}, "ground_state": {"method": "r²SCAN", "program": "dft", "energy_above_hull_meV_per_atom": 80, "magnetic_order": "ferromagnetic"}, "repeats": [{"of": "a sum over the Fermi surface", "report": ["It gave no result. The electrons did not reach self-consistency."]}], "notes_on_the_results": {"notes": ["The plasma frequency is 2.22 eV at 7° from a, 2.08 at 7° from the normal to the ab plane and 1.72 along b, with a root mean square of 2.02.", "The resistivity times λ is 30.1 × 10⁻¹⁶ Ω m² at 12° from a, 33.9 at 12° from the normal to the ab plane and 46.1 along b, with a harmonic mean of 35.6.", "The mean plasma frequency is 1.65 eV for the majority spin and 1.17 eV for the minority spin, which add in squares. In these sums the two spins have 0.39 and 0.22 states per eV and atom, with root-mean-square velocities of 2.79 and 2.67 × 10⁵ m/s. With one relaxation time, the current's spin polarisation is 33%, in favour of the majority spin."]}, "run_times": {"this_property": ["r²SCAN single point with band energies, 8 runs (12 atoms, 288 k-points, spin-polarised): from 73 s (bands at 72 k-points) to 2.4 min (bands at 637 k-points) on 16 vCPUs (AMD EPYC), summing to 15 min.", "BoltzTraP2, band interpolation and Boltzmann transport, 4 runs (12 atoms, 15 bands): from 3 s (72 irreducible k-points) to 10 s (1,274 irreducible k-points) on 4 vCPUs (AMD EPYC), summing to 21 s.", "Together these used 4.1 vCPU-hours."]}}